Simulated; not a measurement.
{"formula": "ZnS", "space_group": "F-43m", "property": "a dopant's or impurity's charge states, levels and formation energy", "of": {"defect": "Hf on Zn's site"}, "series": ["Guests on Zn's site in ZnS (F-43m)", "Hf on Zn's site in different crystals"], "results": {"r²SCAN": {"method": {"name": "r²SCAN supercell at one k-point, searched from several starting structures in PBEsol, corrected for its size, and set against HSE06's band edges, with the energies of the states that are stable or nearly so from a larger supercell of 128 atoms", "program": "VASP 6.6.1 for the supercells and the alignment of the band edges, and our DFT code for the host's permittivities, gap in HSE06 and competing phases, with our own scripts for the search, the relaxations and the size correction", "known_error": "As it's run here, against 33 measured levels of 4d and 5d metals on a site (21 in Si or Ge), this method was 0.18 eV off on average, or 14% of the gap (35% at worst), and mostly too high, where guessing mid-gap is 26% off. Any that it didn't find in the gap (5) count as at its edge. That passed our mark. The tests of the method as it's run here weren't blind: the calculation, and our rules for which values count, were refined after results on those cases had been seen, though nothing was fitted to them. Formation energies were checked only for 8 interstitial 3d metals in Si, and were 0.43 eV (16%) from measured ones on average, and mostly too low.", "formation_energies": "They are VASP's, all raised by 0.03 eV, which is our DFT code's difference from it on single points at a charge of +2, each with its own elements. That is because VASP's PAW files here are lighter."}, "values": {"host_band_gap_in_HSE06_eV": 3.38, "stable_charges": [2, 1, 0], "transition_levels": [{"charges": "+2/+1", "above_valence_band_eV": 2.16, "below_conduction_band_eV": 1.22}, {"charges": "+1/0", "above_valence_band_eV": 3.01, "below_conduction_band_eV": 0.37}], "formation_energy_with_fermi_level_at_valence_band_top_eV": {"+2": -1.9, "+1": 0.26, "0": 3.26, "-1": 6.72, "-2": 10.38}, "formation_energy_with_fermi_level_in_mid_gap_eV": 1.47, "growth_for_these_energies": {"favours_the_defect": "most", "chemical_potentials_from_elements_at_0_K_eV": {"Hf": -1.48, "Zn": 0.0}, "in_equilibrium_with": ["elemental Zn", "solid HfS₂ from the Materials Project"]}, "unpaired_electrons": {"+2": 0, "+1": 1, "0": 2}, "capture_of_a_carrier": {"charge_before": 1, "captures": "hole", "zero_phonon_line_eV": 2.16, "relaxation_energy_eV": 0.32, "mean_phonon_energy_meV": 32, "huang_rhys_factor": 9.7, "classical_barrier_to_nonradiative_capture_eV": 2.69, "emission_peak_if_radiative_eV": 1.84, "emission_width_at_300_K_eV": 0.32}}, "bader_charges": {"method": "Bader's partition of r²SCAN's density in our DFT code, on VASP's structures and spins, in units of e. They are usually much smaller than formal charges.", "by_the_cell's_charge": {"+2": {"guest": 2.2, "atom_that_it_replaces": 0.97, "nearest_neighbours": [{"element": "S", "count": 4, "mean_charge": -1.04, "in_the_perfect_crystal": -0.97}]}, "+1": {"guest": 1.89, "atom_that_it_replaces": 0.97, "nearest_neighbours": [{"element": "S", "count": 4, "mean_charge": -1.07, "in_the_perfect_crystal": -0.97}]}, "0": {"guest": 1.57, "atom_that_it_replaces": 0.97, "nearest_neighbours": [{"element": "S", "count": 4, "mean_charge": -1.09, "in_the_perfect_crystal": -0.97}]}}}, "second_code": {"method": "Our DFT code repeated the stable states in r²SCAN as single points on VASP's structures and spins, with its own PAW files and its own energies of the elements. It then searched each for a lower electronic state, with the spin free and the atoms held. The structures, the band edges, any change in a larger supercell and any hydrogen-like estimate are taken from the first calculation, so those aren't checked.", "levels_above_valence_band": {"(+2/+1)": {"VASP_eV": 2.16, "dft_eV": 2.15, "difference_as_percent_of_the_gap": -0.4}, "(+1/0)": {"VASP_eV": 3.01, "dft_eV": 2.99, "difference_as_percent_of_the_gap": -0.4}}, "formation_energy_from_the_elements_in_mid_gap": {"VASP_eV": -0.03, "dft_eV": 0.0}, "search_by_charge": {"+2": "It found no state more than 0.05 eV lower.", "+1": "It found no state more than 0.05 eV lower.", "0": "It found no state more than 0.05 eV lower."}}, "g0w0": {"method": "Our DFT code ran G₀W₀ from r²SCAN, without spin–orbit coupling, on the host's own cell, with a k-mesh of 4×4×4, and on the defect's closed shells, with the supercell's 54 sites and one k-point. A closed shell's quasiparticle gives the level with the atoms held, and our own code corrects that for the cell's size, taking its charge as a point. VASP's energy of the relaxation that follows is added where an electron leaves, and subtracted where one arrives. A level that takes several electrons at once is the mean of its steps. These levels weren't converged in the cell's size or checked against measurements, and a d or f level can depend strongly on the functional from which G₀W₀ starts.", "host's_gap_eV": 3.76, "levels": {"(+2/+1)": {"r²SCAN's_level_as_percent_of_HSE06's_gap": 64, "G₀W₀'s_level_above_its_valence_band_eV": 2.51, "as_percent_of_its_gap": 67, "steps": [{"from_charge": 2, "to_charge": 1, "G₀W₀'s_level_with_the_atoms_held_eV": 2.8, "r²SCAN's_relaxation_energy_eV": 0.29, "change_in_a_larger_supercell_eV": -0.01}]}}}}, "HSE06": {"method": {"name": "HSE06 supercell at one k-point, with the atoms relaxed from where r²SCAN left them after a search in PBEsol, and corrected for its size, with r²SCAN's changes of energy in a larger supercell of 128 atoms", "program": "Our DFT code, after the semilocal runs in VASP 6.6.1, with our own scripts for the search, the relaxations and the size correction", "known_error": "As it's run here, against 33 measured levels of 4d and 5d metals on a site (21 in Si or Ge), this method was 0.12 eV off on average, or 10% of the gap (32% at worst), and mostly too high, where guessing mid-gap is 26% off. Any that it didn't find in the gap (6) count as at its edge. That passed our mark. The tests of the method as it's run here weren't blind: the calculation, and our rules for which values count, were refined after results on those cases had been seen, though nothing was fitted to them."}, "values": {"host_band_gap_eV": 3.38, "stable_charges": [2, 1, 0], "transition_levels": [{"charges": "+2/+1", "above_valence_band_eV": 2.14, "below_conduction_band_eV": 1.24}, {"charges": "+1/0", "above_valence_band_eV": 3.09, "below_conduction_band_eV": 0.29}], "capture_of_a_carrier": {"charge_before": 1, "captures": "hole", "zero_phonon_line_eV": 2.14, "relaxation_energy_eV": 0.36, "mean_phonon_energy_meV": 35, "huang_rhys_factor": 10.2, "classical_barrier_to_nonradiative_capture_eV": 2.2, "emission_peak_if_radiative_eV": 1.78, "emission_width_at_300_K_eV": 0.34}}}, "DD-RSH-CAM": {"method": {"name": "DD-RSH-CAM supercell at one k-point, with the atoms relaxed from where r²SCAN left them after a search in PBEsol, and corrected for its size, with r²SCAN's changes of energy in a larger supercell of 128 atoms", "program": "Our DFT code, after the semilocal runs in VASP 6.6.1, with our own scripts for the search, the relaxations and the size correction", "known_error": "As it's run here, against 31 measured levels of 4d and 5d metals on a site (21 in Si or Ge), this method was 0.17 eV off on average, or 13% of the gap (32% at worst), and mostly too high, where guessing mid-gap is 25% off. Any that it didn't find in the gap (6) count as at its edge. That passed our mark. It gave no value for 2 more. The tests of the method as it's run here weren't blind: the calculation, and our rules for which values count, were refined after results on those cases had been seen, though nothing was fitted to them."}, "values": {"host_band_gap_eV": 4.09, "stable_charges": [2, 1, 0], "transition_levels": [{"charges": "+2/+1", "above_valence_band_eV": 2.56, "below_conduction_band_eV": 1.53}, {"charges": "+1/0", "above_valence_band_eV": 3.55, "below_conduction_band_eV": 0.54}], "capture_of_a_carrier": {"charge_before": 1, "captures": "hole", "zero_phonon_line_eV": 2.56, "relaxation_energy_eV": 0.39, "mean_phonon_energy_meV": 39, "huang_rhys_factor": 10.0, "classical_barrier_to_nonradiative_capture_eV": 3.04, "emission_peak_if_radiative_eV": 2.17, "emission_width_at_300_K_eV": 0.36}}}}, "agreement": "The functionals r²SCAN, HSE06 and DD-RSH-CAM agree that this defect can turn positive (a donor level), and that it is stable at a charge of +2, +1 and 0. A level counts here however deep it is, and needn't dope the crystal. Of the levels that can be compared, (+1/0) differs most: r²SCAN, HSE06 and DD-RSH-CAM put it 89%, 91% and 87% of the way up their gaps, and differ by 4% of the gap. These results aren't independent: the hybrids start from r²SCAN's structures and spins, or from each other's, and try no other charge, and r²SCAN takes HSE06's band edges.", "formation_energy_from_the_elements_in_mid_gap": {"about": "The guest comes from its element at 0 K, and any atom that it replaces returns to its own, so no compound limits their chemical potentials. The Fermi level is in the middle of HSE06's gap, and each method has its own lowest charge there. The elements have r²SCAN's structures and magnetic orders in each method, but for weak moments and moves worth under 0.05 eV, and any change that r²SCAN found in a larger supercell is added in each. Unless it's noted otherwise, the r²SCAN and rev-vdW-DF2 values are VASP's, shifted by our DFT code's difference from it on single points in r²SCAN. The HSE06 value comes from the same code and supercells as its levels, with no dispersion forces. The rev-vdW-DF2 value comes from single points in VASP on r²SCAN's structures and spins, at each charge within 0.5 eV of the lowest in r²SCAN. HSE06's and rev-vdW-DF2's formation energies haven't been checked against measurements. HSE06's value rests on elemental Hf, and a hybrid is poorly suited to a metal with partly filled d bands.", "r²SCAN": {"program": "VASP, shifted towards our DFT code", "charge": 2, "energy_eV": 0.0}, "HSE06": {"program": "our DFT code", "charge": 2, "energy_eV": 0.14, "by_charge_with_fermi_level_at_valence_band_top_eV": {"+2": -3.23, "+1": -1.09, "0": 2.0}}, "rev-vdW-DF2": {"program": "VASP, shifted towards our DFT code", "charge": 2, "energy_eV": 0.22}, "agreement": {"on_the_sign": "too near zero to tell", "spread_eV": 0.22, "spread_as_percent_of_the_mean_size": 183}}, "explaining_quantities": {"about": "These are for the first supercell, and the charges that came out stable, except those whose energy is only an estimate. Each functional relaxes from the last one's structure, and stops once it's predicted to gain under 8 meV more (16 in r²SCAN, after its first step), so distances may be a few hundredths of an Å off its own minimum, or still the last one's. One k-point can split bonds that should be equal, by as much as 6% for a soft centre in a narrow gap, and so a splitting of that size doesn't show a real distortion. A guest's move off its site may be false too. Orbitals are Kohn–Sham ones at the supercell's one k-point, which misses the band edges, and count from that functional's own valence-band top with no correction for the cell's charge, so they aren't transition levels. The nearest atoms needn't all be bonded.", "host_band_edges_on_r²SCAN's_structure_with_the_mean_potentials_aligned": {"r²SCAN": {"valence_band_top_eV": 0.0, "conduction_band_bottom_eV": 2.7}, "HSE06": {"valence_band_top_eV": -0.45, "conduction_band_bottom_eV": 2.92}}, "host_static_permittivity_in_r²SCAN_principal_values": [8.5, 8.5, 8.5], "r²SCAN": {"moments_and_shares": "within VASP's atomic spheres", "nearest_atoms_of_the_replaced_atom_Å": {"S": [2.33, 2.33, 2.34, 2.34]}, "by_charge": {"+2": {"no_atom_moved_in_this_functional": true, "nearest_atoms_Å": {"S": [2.4, 2.4, 2.4, 2.41]}, "guest_off_its_site_Å": 0.07, "largest_move_of_a_host_atom_Å": 0.13, "the_cell's_moment_μB": 0, "highest_filled_orbital": {"eV": -0.21, "percent_on_the_guest": 1}, "lowest_empty_orbital": {"eV": 2.3, "percent_on_the_guest": 77}}, "+1": {"no_atom_moved_in_this_functional": true, "nearest_atoms_Å": {"S": [2.43, 2.43, 2.43, 2.44]}, "guest_off_its_site_Å": 0.03, "largest_move_of_a_host_atom_Å": 0.12, "the_cell's_moment_μB": 1, "moment_on_the_guest_μB": 0.59, "highest_filled_orbital": {"eV": 2.3, "percent_on_the_guest": 77}, "lowest_empty_orbital": {"eV": 2.73, "percent_on_the_guest": 76}}, "0": {"nearest_atoms_Å": {"S": [2.46, 2.47, 2.48, 2.49]}, "guest_off_its_site_Å": 0.02, "largest_move_of_a_host_atom_Å": 0.17, "the_cell's_moment_μB": 2, "moment_on_the_guest_μB": 1.07, "highest_filled_orbital": {"eV": 2.83, "percent_on_the_guest": 76}, "lowest_empty_orbital": {"eV": 3.59, "percent_on_the_guest": 3}}}}, "HSE06": {"moments_and_shares": "Hirshfeld's and Voronoi's, in our DFT code", "nearest_atoms_of_the_replaced_atom_Å": {"S": [2.33, 2.33, 2.34, 2.34]}, "by_charge": {"+2": {"nearest_atoms_Å": {"S": [2.38, 2.39, 2.39, 2.4]}, "guest_off_its_site_Å": 0.05, "largest_move_of_a_host_atom_Å": 0.13, "the_cell's_moment_μB": 0, "highest_filled_orbital": {"eV": -0.24, "percent_on_the_guest": 0}, "lowest_empty_orbital": {"eV": 3.09, "percent_on_the_guest": 53}}, "+1": {"nearest_atoms_Å": {"S": [2.44, 2.44, 2.44, 2.44]}, "guest_off_its_site_Å": 0.03, "largest_move_of_a_host_atom_Å": 0.13, "the_cell's_moment_μB": 1, "moment_on_the_guest_μB": 0.67, "highest_filled_orbital": {"eV": 2.38, "percent_on_the_guest": 58}, "lowest_empty_orbital": {"eV": 3.57, "percent_on_the_guest": 53}}, "0": {"nearest_atoms_Å": {"S": [2.46, 2.46, 2.46, 2.47]}, "guest_off_its_site_Å": 0.03, "largest_move_of_a_host_atom_Å": 0.16, "the_cell's_moment_μB": 2, "moment_on_the_guest_μB": 1.22, "highest_filled_orbital": {"eV": 3.09, "percent_on_the_guest": 55}, "lowest_empty_orbital": {"eV": 4.3, "percent_on_the_guest": 5}}}}, "DD-RSH-CAM": {"moments_and_shares": "Hirshfeld's and Voronoi's, in our DFT code", "nearest_atoms_of_the_replaced_atom_Å": {"S": [2.33, 2.33, 2.34, 2.34]}, "by_charge": {"+2": {"nearest_atoms_Å": {"S": [2.39, 2.39, 2.4, 2.4]}, "guest_off_its_site_Å": 0.06, "largest_move_of_a_host_atom_Å": 0.12, "the_cell's_moment_μB": 0, "highest_filled_orbital": {"eV": -0.25, "percent_on_the_guest": 0}, "lowest_empty_orbital": {"eV": 3.77, "percent_on_the_guest": 53}}, "+1": {"nearest_atoms_Å": {"S": [2.44, 2.45, 2.45, 2.45]}, "guest_off_its_site_Å": 0.03, "largest_move_of_a_host_atom_Å": 0.13, "the_cell's_moment_μB": 1, "moment_on_the_guest_μB": 0.68, "highest_filled_orbital": {"eV": 2.52, "percent_on_the_guest": 59}, "lowest_empty_orbital": {"eV": 4.29, "percent_on_the_guest": 52}}, "0": {"nearest_atoms_Å": {"S": [2.45, 2.45, 2.46, 2.47]}, "guest_off_its_site_Å": 0.03, "largest_move_of_a_host_atom_Å": 0.16, "the_cell's_moment_μB": 2, "moment_on_the_guest_μB": 1.24, "highest_filled_orbital": {"eV": 3.28, "percent_on_the_guest": 55}, "lowest_empty_orbital": {"eV": 5.01, "percent_on_the_guest": 19}}}}}, "structure": {"host": {"relaxed_in": "r²SCAN", "relaxed_by": "our DFT code", "cell": {"a": 5.39}, "sites": [["Zn", "4a", 0, 0, 0], ["S", "4c", 0.25, 0.25, 0.25]], "starting_structure": "a measured one from the Crystallography Open Database"}, "defect_in_r²SCAN": {"supercell_vectors_Å": [[-8.085, 0.0, 8.085], [0.0, 8.085, 8.085], [-8.085, 8.085, 0.0]], "the_16_nearest_atoms_from_the_guest_by_charge_Å": {"+2": [["S", 1.41, -1.33, -1.42], ["S", -1.42, -1.33, 1.4], ["S", -1.37, 1.43, -1.36], ["S", 1.36, 1.45, 1.36], ["Zn", 2.76, -2.69, 0.05], ["Zn", 0.05, -2.7, 2.76], ["Zn", -0.07, -2.69, -2.77], ["Zn", -2.77, -2.69, -0.07], ["Zn", 2.75, 0.02, 2.75], ["Zn", -2.76, 0.02, -2.76], ["Zn", -2.77, 0.15, 2.76], ["Zn", 2.76, 0.15, -2.78], ["Zn", 0.06, 2.82, -2.76], ["Zn", -0.08, 2.83, 2.75], ["Zn", 2.75, 2.83, -0.08], ["Zn", -2.76, 2.83, 0.06]], "+1": [["S", 1.43, -1.39, -1.39], ["S", -1.44, -1.38, 1.38], ["S", 1.4, 1.42, 1.39], ["S", -1.41, 1.42, -1.39], ["Zn", 0.02, -2.7, 2.72], ["Zn", -0.04, -2.7, -2.73], ["Zn", 2.73, 0.05, -2.74], ["Zn", 2.75, -2.72, 0.03], ["Zn", 2.74, 0.0, 2.74], ["Zn", -2.74, 0.06, 2.73], ["Zn", -2.76, -2.72, -0.04], ["Zn", 2.73, 2.76, -0.04], ["Zn", -2.75, 0.0, -2.74], ["Zn", -0.04, 2.77, 2.73], ["Zn", 0.03, 2.77, -2.74], ["Zn", -2.74, 2.76, 0.04]], "0": [["S", 1.41, -1.44, -1.41], ["S", -1.41, -1.45, 1.42], ["S", 1.43, 1.43, 1.43], ["S", -1.44, 1.44, -1.44], ["Zn", -2.71, -0.03, 2.72], ["Zn", 2.72, -0.03, -2.71], ["Zn", 2.72, -0.02, 2.72], ["Zn", 0.0, -2.74, -2.71], ["Zn", -2.71, -2.74, 0.0], ["Zn", 2.71, -2.74, 0.01], ["Zn", 0.01, -2.74, 2.71], ["Zn", -2.73, -0.02, -2.73], ["Zn", 2.74, 2.72, 0.0], ["Zn", -2.74, 2.72, 0.01], ["Zn", -0.01, 2.72, 2.74], ["Zn", 0.01, 2.72, -2.74]]}}}, "notes": {"on all the methods": ["Charges from +2 to −2 were calculated, in a supercell of 54 atoms whose images lie 11.4 Å apart. There, at one mean-value k-point, away from Γ, VASP relaxed 66 defect structures with PBEsol, and then, with r²SCAN, the best at each charge that the defect held. A relaxation stops, often at its first step in the second functional, once it is predicted to gain under 4 meV more in the first or 8 meV in the second (16 after its first step), and that gain is counted. One that runs out of steps may have up to 50 meV left. The size correction (after Kumagai and Oba) uses a static permittivity of 8.5. Of the structures in PBEsol, 36 began from random distortions, at charges of +2, +1, 0, −1 and −2, and one of these came to no usable end. Where PBEsol left other forms near the best there, the lowest few were relaxed in r²SCAN too. Last, five in PBEsol began from the best structure of a nearby charge. That stage found no clearly lower state that is counted.", "Only the nearest neighbours are listed, so longer bonds may be left out.", "Every value leaves out spin–orbit coupling, which in r²SCAN narrows the host's gap by 0.02 eV (1%). It is strong in the 5d shell of Hf, so any level or spin that involves that shell is less sure.", "The host was relaxed with its symmetry kept. On a coarser k-mesh that both codes took, VASP's gap with the supercell's PAW files differs from our DFT code's in HSE06 by −0.023 eV (−0.7%), and in DD-RSH-CAM by −0.018 eV (−0.4%).", "DD-RSH-CAM's share of exact exchange comes from the electronic permittivity in r²SCAN, and wasn't made self-consistent. Fitted to the screening in the random-phase approximation on r²SCAN's bands, its inverse range is 1.30 Å⁻¹.", "The search can still miss a lower structure. In 91 settled defects of a random sample, twelve further random starting structures at each charge that they held lowered the least energy at some Fermi level by over 0.1 eV in 11, in r²SCAN's first supercell. The median of those falls was 0.4 eV (17% of the gap), and the largest 1.9 eV. Counting unstable charges too, 27 of 424 states fell by over 0.1 eV. This record's values include no such further random structures.", "To scale any error here, 0.1 eV is 3% of this crystal's gap in HSE06. The tests and other runs of ours that the methods' notes cite mostly used earlier builds of the programs."], "on r²SCAN": ["Aligned by the mean electrostatic potential, HSE06's valence-band top lies 0.45 eV below r²SCAN's, and its conduction-band bottom 0.22 eV above r²SCAN's, whose gap is 2.70 eV with the supercell's settings. Unless it is said below, a deep level stays put while those edges move, so its depth changes by that edge's shift.", "With r²SCAN, VASP also relaxed the states that are stable or nearly so in a larger supercell, of 128 atoms whose images lie 15.2 Å apart, and corrected them likewise. That changed their energies by +0.02 eV at +2, +0.01 eV at +1, −0.01 eV at 0 and +0.02 eV at −1. The results include those changes, while the structures and the relaxation that follows a capture are the first cell's. Any other charge takes the change of the nearest one that was repeated. Counting from the valence-band top, the first cell alone gave (+2/+1) at 2.17 eV; (+1/0) at 3.03 eV.", "No negative state was found to be stable in the gap (though the crossing (0/−1) lies only 0.08 eV inside the conduction band).", "At a charge of +2, it has 4 S at 2.40 Å, where Zn had 4 S at 2.33 Å. At a charge of +1, with one unpaired electron and 79% of the atoms' spin on one Hf, it has 4 S at 2.43 Å, where Zn had 4 S at 2.33 Å. At a charge of 0, with two unpaired electrons and 77% of the atoms' spin on one Hf, it has 4 S at 2.48 Å, where Zn had 4 S at 2.33 Å.", "At a charge of −2 it or the atoms near it can rearrange, but the best such structure that was found misses being stable by 0.36 eV where it comes nearest: it has 4 S at 2.35 to 2.65 Å and 2 Zn at 2.64 to 2.71 Å, where Zn had 4 S at 2.33 Å, and lies 0.6 Å off the site, and 2 Zn atoms have moved 1.1 to 1.3 Å towards the defect's site.", "At a charge of +1 the defect can capture a hole from the valence-band top, which frees 2.16 eV. The atoms then move, by 1.7 amu^½ Å in mass-weighted distance, and give 0.32 eV to phonons, so the emission peaks at 1.84 eV. Of that relaxation, 0.14 eV is the correction for the cell's size, mostly for the ions' polarisation beyond it. The motion and its forces are only those within the cell. By the forces that set off that motion, the phonons' mean energy is 32 meV, and so the Huang–Rhys factor is 9.7. That makes the band 0.24 eV wide at half its height in the cold, and 0.32 eV at 300 K. The two states' parabolas cross 2.7 eV up, which is the classical barrier to capture without light. Any error in HSE06's gap passes into these energies. Stiff modes rule the phonons' mean energy, so the Huang–Rhys factor is a lower bound. This isn't the light of a transition within Hf's own d or f shells, which wasn't calculated. In our tests of an earlier version of this method in GaN, emission peaks were 0.15 to 0.9 eV too low, or 4 to 26% of its gap.", "Where Hf has a partly filled d or f shell, its levels are less sure, since r²SCAN misplaces such a shell.", "With the Fermi level less than 0.95 eV above the valence-band top its energy is below zero, so it would form until it had pushed the Fermi level back.", "HSE06 often makes so wide a gap too narrow, by a few tenths of an eV or, in the widest, by over 2 eV, so levels may lie further from one edge or both than is given, and one just inside the true gap may be missed. The edges' error also passes into the formation energies of charged states, and of those with a shallow or localised carrier.", "The chemical potentials rest on energies at 0 K in r²SCAN, by our DFT code, of the elements, the host and any competing phases, each relaxed within its symmetry and searched for lower magnetic states in small cells. Those phases were picked from lists of known and predicted crystals by earlier calculations and learned potentials' estimates, so one may have been missed. Unmeasured cells that seem to be only the host with a little of the guest weren't counted."], "on HSE06": ["Our DFT code then relaxed the perfect cell and six of the defect's structures in HSE06, on the same lattice. The perfect cell's atoms hardly moved. The valence-band top is the perfect cell's highest level, moved by HSE06's step from its k-point to the true top, and the gap of 3.4 eV is HSE06's by our DFT code.", "At each structure's end our DFT code searched for a lower electronic state, with the net spin free. The atoms were held in that search, so it can miss a state that is lower only once they have moved. For the states that count it found none more than 0.03 eV lower.", "With r²SCAN, VASP also relaxed the states that are stable or nearly so in a larger supercell, of 128 atoms whose images lie 15.2 Å apart, and corrected them likewise. That changed their energies by +0.02 eV at +2, +0.01 eV at +1, −0.01 eV at 0 and +0.02 eV at −1. HSE06 wasn't run in that cell, and its energies at those charges are given the same changes. Any other charge takes the change of the nearest one that was repeated.", "As the Fermi level rises through the gap, the defect's charge goes from +2 to +1, then 0. (+2/+1) lies 2.14 eV above the valence-band top and 1.24 eV below the conduction-band bottom. (+1/0) lies 3.09 eV above the valence-band top and 0.29 eV below the conduction-band bottom. No negative state was found to be stable in the gap (though the crossing (0/−1) lies only 0.18 eV inside the conduction band).", "Counting from the valence-band top, the study from r²SCAN's energies, in the same gap, has (+2/+1) at 2.16 eV; (+1/0) at 3.01 eV.", "At a charge of +2, it has 4 S at 2.39 Å, where Zn had 4 S at 2.33 Å. At a charge of +1, with one unpaired electron and 67% of the atoms' spin on one Hf, it has 4 S at 2.44 Å, where Zn had 4 S at 2.33 Å. At a charge of 0, with two unpaired electrons and 61% of the atoms' spin on one Hf, it has 4 S at 2.46 Å, where Zn had 4 S at 2.33 Å.", "At a charge of −2 it can rearrange, but the best such structure that was found misses being stable by 0.65 eV where it comes nearest: it has 4 S at 2.34 to 2.63 Å and 2 Zn at 2.69 to 2.77 Å, where Zn had 4 S at 2.33 Å, and lies 0.6 Å off the site, and 2 Zn atoms have moved 1.1 to 1.2 Å towards the defect's site.", "The defect's own relaxation in HSE06 gained 0.00 eV at +2, 0.00 eV at +1, 0.01 eV at 0, 0.02 eV at −1 and 0.03 eV at −2.", "At a charge of +1 the defect can capture a hole from the valence-band top, which frees 2.14 eV. The atoms then move, by 1.6 amu^½ Å in mass-weighted distance, and give 0.36 eV to phonons, so the emission peaks at 1.78 eV. Of that relaxation, 0.16 eV is the correction for the cell's size, mostly for the ions' polarisation beyond it. The motion and its forces are only those within the cell. By the forces that set off that motion, the phonons' mean energy is 35 meV, and so the Huang–Rhys factor is 10. That makes the band 0.27 eV wide at half its height in the cold, and 0.34 eV at 300 K. The two states' parabolas cross 2.2 eV up, which is the classical barrier to capture without light. Any error in HSE06's gap passes into these energies. Stiff modes rule the phonons' mean energy, so the Huang–Rhys factor is a lower bound. This isn't the light of a transition within Hf's own d or f shells, which wasn't calculated. This hybrid's light, as it's calculated here, wasn't checked against measurement.", "Where Hf has a partly filled d or f shell, its levels are less sure, since its starting structures and spins come from semilocal functionals, and a hybrid too can misplace such a shell.", "HSE06 often makes so wide a gap too narrow, by a few tenths of an eV or, in the widest, by over 2 eV, so levels may lie further from one edge or both than is given, and one just inside the true gap may be missed."], "on DD-RSH-CAM": ["Our DFT code then relaxed the perfect cell and six of the defect's structures in DD-RSH-CAM, on the same lattice. The perfect cell's atoms hardly moved. The valence-band top is the perfect cell's highest level, moved by DD-RSH-CAM's step from its k-point to the true top, and the gap of 4.1 eV is DD-RSH-CAM's by our DFT code. DD-RSH-CAM's share of exact exchange falls from 100% at short range to 18% at long range, which is the inverse of the crystal's electronic permittivity, and is half way between at 0.4 Å.", "At each structure's end our DFT code searched for a lower electronic state, with the net spin free. The atoms were held in that search, so it can miss a state that is lower only once they have moved. For the states that count it found none more than 0.03 eV lower.", "With r²SCAN, VASP also relaxed the states that are stable or nearly so in a larger supercell, of 128 atoms whose images lie 15.2 Å apart, and corrected them likewise. That changed their energies by +0.02 eV at +2, +0.01 eV at +1, −0.01 eV at 0 and +0.02 eV at −1. DD-RSH-CAM wasn't run in that cell, and its energies at those charges are given the same changes. Any other charge takes the change of the nearest one that was repeated.", "As the Fermi level rises through the gap, the defect's charge goes from +2 to +1, then 0. (+2/+1) lies 2.56 eV above the valence-band top and 1.53 eV below the conduction-band bottom. (+1/0) lies 3.55 eV above the valence-band top and 0.54 eV below the conduction-band bottom. No negative state was found to be stable in the gap (though the crossing (0/−1) lies only 0.06 eV inside the conduction band).", "Counting from the valence-band top, the study from r²SCAN's energies, in HSE06's gap of 3.4 eV, has (+2/+1) at 2.16 eV; (+1/0) at 3.01 eV. That puts (+2/+1) 1.22 eV and (+1/0) 0.37 eV below HSE06's conduction-band bottom.", "At a charge of +2, it has 4 S at 2.39 Å, where Zn had 4 S at 2.33 Å. At a charge of +1, with one unpaired electron and 68% of the atoms' spin on one Hf, it has 4 S at 2.45 Å, where Zn had 4 S at 2.33 Å. At a charge of 0, with two unpaired electrons and 62% of the atoms' spin on one Hf, it has 4 S at 2.46 Å, where Zn had 4 S at 2.33 Å.", "At a charge of −2 it can rearrange, but the best such structure that was found misses being stable by 0.39 eV where it comes nearest: it has 4 S at 2.34 to 2.63 Å and 2 Zn at 2.72 to 2.81 Å, where Zn had 4 S at 2.33 Å, and lies 0.6 Å off the site, and 2 Zn atoms have moved 1.0 to 1.2 Å towards the defect's site.", "The defect's own relaxation in DD-RSH-CAM gained 0.01 eV at +2, 0.00 eV at +1, 0.01 eV at 0, 0.05 eV at −1 and 0.09 eV at −2.", "At a charge of +1 the defect can capture a hole from the valence-band top, which frees 2.56 eV. The atoms then move, by 1.6 amu^½ Å in mass-weighted distance, and give 0.39 eV to phonons, so the emission peaks at 2.17 eV. Of that relaxation, 0.16 eV is the correction for the cell's size, mostly for the ions' polarisation beyond it. The motion and its forces are only those within the cell. By the forces that set off that motion, the phonons' mean energy is 39 meV, and so the Huang–Rhys factor is 10. That makes the band 0.29 eV wide at half its height in the cold, and 0.36 eV at 300 K. The two states' parabolas cross 3.0 eV up, which is the classical barrier to capture without light. Any error in DD-RSH-CAM's gap passes into these energies. Stiff modes rule the phonons' mean energy, so the Huang–Rhys factor is a lower bound. This isn't the light of a transition within Hf's own d or f shells, which wasn't calculated. This hybrid's light, as it's calculated here, wasn't checked against measurement.", "Where Hf has a partly filled d or f shell, its levels are less sure, since its starting structures and spins come from semilocal functionals, and a hybrid too can misplace such a shell."]}, "run_times": ["HSE06 single point, with a search for lower states, in our DFT code, 2 runs (54 atoms): 52 to 116 s each on 8 vCPUs (AMD EPYC).", "HSE06 relaxation, with a search for lower states, in our DFT code, 7 runs (54 atoms): 53 to 1,336 s each on 8 vCPUs (AMD EPYC, Intel Xeon).", "HSE06 band edges of the host in our DFT code (2 atoms): 4 s on 16 vCPUs (AMD EPYC).", "DD-RSH-CAM single point, with a search for lower states, in our DFT code, 2 runs (54 atoms): 72 to 165 s each on 8 vCPUs (AMD EPYC).", "DD-RSH-CAM relaxation, with a search for lower states, in our DFT code, 7 runs (54 atoms): 70 to 2,109 s each on 8 vCPUs (AMD EPYC, Intel Xeon).", "DD-RSH-CAM band edges of the host in our DFT code (2 atoms): 7 s on 16 vCPUs (AMD EPYC).", "HSE06 single point of a reference in our DFT code, 2 runs (2 atoms): 15 to 21 s each on 8 vCPUs (AMD EPYC).", "r²SCAN single point, with a search for lower states, in our DFT code, 4 runs (54 atoms): 52 to 135 s each on 8 vCPUs (AMD EPYC, Intel Xeon).", "r²SCAN single point of a reference in our DFT code, 2 runs (2 atoms): 3 to 5 s each on 8 vCPUs (AMD EPYC).", "G₀W₀ of the host in our DFT code (2 atoms): 7 s on 16 vCPUs (AMD EPYC).", "G₀W₀ of a doped supercell in our DFT code (54 atoms): 41 s on 16 vCPUs (AMD EPYC)."]}